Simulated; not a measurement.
{"formula": "Mn3(BO3)2", "space_group": "Pnnm", "property": "lattice thermal conductivity", "of": {"temperature_K": 600}, "method": {"name": "the phonons' Boltzmann equation with three-phonon, four-phonon and isotope scattering but none by spins, and wave-like tunnelling between branches, on forces from r²SCAN+U", "program": "The DFT code, phono3py 4.13 and FourPhonon 1.3, with our own scripts for the force constants", "known_error": "In our test of r²SCAN near 300 K on 7 crystals with such strongly damped phonons, it was typically a factor of 1.4 from the measured value, and mostly too low. None of those was a metal or a magnet, or held hydrogen."}, "notes": ["The conductivity is a mean over directions, for the perfect lattice as it is at 0 K, whether or not that survives to this temperature.", "The force constants were fitted to the forces in 64 randomly displaced supercells, with Born charges found by perturbation theory with PBEsol+U, on the crystal as relaxed in that, with a U of 3.9 eV on Mn.", "The strongest bonds set the cubic forces' share, which says little of a loosely held atom.", "The carriers' medians are weighted by the heat that each mode carries, and that of the free path needn't be the product of the other two. These medians follow whichever modes still carry the heat, so more scattering can raise them.", "Branches are counted from the lowest at each wavevector.", "The phonons' mesh has 315 wavevectors, and a listed mode's share of the heat is that of all its equivalent wavevectors together. The modes nearest Γ also stand for the longer waves that the mesh misses, so their shares, and those of the lowest frequencies, depend on the mesh.", "Tunnelling between branches is in the conductivity, and is left out of the shares of the heat and of the medians.", "The grains' walls are taken to scatter every phonon. The values by axis within one grain have the bulk crystal's tunnelling.", "An element's sites are numbered in the order in which the structure lists them.", "The heat capacity and the diffusivity too are the vibrations' alone.", "Wavevectors q are in the reciprocal axes of the conventional cell.", "The remaining notes are on the crystal's structure and ground state.", "A non-collinear magnetic order, of which none was calculated, may be lower.", "In our tests on oxides of divalent Mn or Ni, the gap in r²SCAN with a U was mostly too narrow, by up to 1.8 eV.", "r²SCAN+U can choose the wrong magnetic order, or give one to a crystal that really has none."], "caution": "Some of these results are doubtful; see the notes after them.", "structure": {"cell": {"a": 4.657, "b": 5.686, "c": 8.696}, "sites": [["Mn", "2a", 0, 0, 0], ["Mn", "4f", 0, 0.5, 0.1882], ["B", "4g", 0.4606, 0.2573, 0], ["O", "4g", 0.2541, 0.682, 0], ["O", "8h", 0.1894, 0.7128, 0.3648]], "relaxed_in": "r²SCAN+U (U = 1.7 eV on Mn)", "starting_structure": "a measured one from the Crystallography Open Database"}, "values": {"conductivity_W_per_m_K": 2.4, "conductivity_by_axis_W_per_m_K": {"a": 2.5, "b": 2.5, "c": 2.2}, "isotopically_pure_conductivity_W_per_m_K": 2.5, "conductivity_in_100_nm_grains_W_per_m_K": 2.1, "conductivity_by_axis_within_one_100_nm_grain_W_per_m_K": {"a": 2.1, "b": 2.2, "c": 1.9}, "frequency_below_which_heat_is_carried_in_100_nm_grains_cm-1": {"50%": 84, "90%": 346}, "percent_of_heat_by_the_lowest_three_branches_in_100_nm_grains": 56, "lattice_thermal_diffusivity_mm2_per_s": 0.69, "isochoric_heat_capacity_MJ_per_m3_K": 3.44, "heat_carriers": {"median_free_path_nm": 7.6, "median_speed_km_per_s": 3.3, "median_lifetime_ps": 2.4, "percent_of_heat_capacity_that_carries_half_the_heat": 0.63}, "frequency_below_which_heat_is_carried_cm-1": {"50%": 73, "90%": 287}, "percent_of_heat_by_frequency_cm-1": {"0 to 100": 62, "100 to 200": 22, "200 to 300": 6, "300 to 400": 2, "400 to 500": 0, "500 to 600": 0, "600 to 700": 1, "700 to 800": 2, "over 800": 3}, "percent_of_heat_by_branch": {"1": 15, "2": 21, "3": 26, "4": 4, "5": 3, "6": 2, "7 to 66": 28}, "modes_that_carry_the_most_heat": [{"branch": 3, "at": "q = (0, 0, 1/5)", "equivalent_wavevectors": 2, "frequency_cm-1": 55, "speed_km_per_s": 6.8, "lifetime_ps": 9.5, "percent_of_heat": 4.8}, {"branch": 3, "at": "q = (0, 1/7, 0)", "equivalent_wavevectors": 2, "frequency_cm-1": 58, "speed_km_per_s": 6.8, "lifetime_ps": 7.9, "percent_of_heat": 4.5}, {"branch": 3, "at": "q = (1/9, 0, 0)", "equivalent_wavevectors": 2, "frequency_cm-1": 61, "speed_km_per_s": 7.5, "lifetime_ps": 6.8, "percent_of_heat": 4.4}, {"branch": 2, "at": "q = (1/9, 0, 1/5)", "equivalent_wavevectors": 4, "frequency_cm-1": 45, "speed_km_per_s": 3.7, "lifetime_ps": 14, "percent_of_heat": 3.7}, {"branch": 2, "at": "q = (1/9, 1/7, 0)", "equivalent_wavevectors": 4, "frequency_cm-1": 44, "speed_km_per_s": 3.7, "lifetime_ps": 12, "percent_of_heat": 3.3}, {"branch": 1, "at": "q = (1/9, 1/7, 1/5)", "equivalent_wavevectors": 8, "frequency_cm-1": 50, "speed_km_per_s": 3.4, "lifetime_ps": 6.6, "percent_of_heat": 2.8}, {"branch": 3, "at": "q = (0, 1/7, 1/5)", "equivalent_wavevectors": 4, "frequency_cm-1": 73, "speed_km_per_s": 5.9, "lifetime_ps": 3.6, "percent_of_heat": 2.6}, {"branch": 2, "at": "q = (0, 1/7, 1/5)", "equivalent_wavevectors": 4, "frequency_cm-1": 44, "speed_km_per_s": 3.6, "lifetime_ps": 8.4, "percent_of_heat": 2.2}], "heat_capacity_weighted_anharmonic_linewidth_percent_of_frequency": 5.9, "cubic_forces_at_classical_thermal_displacements_percent_of_harmonic": 20, "four_phonon_percent_of_heat_carrying_phonons_scattering": 13, "tunnelling_percent_of_conductivity": 25}, "ground_state": {"method": "r²SCAN+U", "program": "dft", "energy_above_hull_meV_per_atom": 0, "magnetic_order": "antiferromagnetic", "kind_of_order_is_decided_in_this_method": false}, "notes_on_the_results": {"notes": ["The forces are those of the antiferromagnetic state that was calculated, at 0 K. Its spins then have less symmetry than the crystal, so the fit averages the force constants over their domains, and misses the harmonic forces by 0.8%. Heat that the spins carry is left out, and so is their scattering of phonons. That scattering would lower the lattice's part, above all where the spins are disordered. In our test at 300 K, MnF₂, MnO and MnTe, and NiO and Fe₂O₃ with a U, came out at 0.7 to 1.4 times their measured conductivities, but Cr₂O₃ at 3.4 times.", "The conductivity would be 12% higher without four-phonon scattering, and unchanged in the relaxation-time approximation.", "Our own correction for the longest sound waves, which phono3py's mesh samples poorly, gives 12% of the conductivity.", "Tunnelling isn't calculated again for the mean values without four-phonon scattering, with one isotope of each element and in grains, but is held at 0.61 W/(m K).", "By the fitted force constants, the lowest optical mode at Γ is 106 cm⁻¹, moving the atoms mostly along c, with 93% of its kinetic energy on Mn (86% on Mn1); and the lowest mode of the waves that double the cell, at q = (0, 0, 1/2), is 58 cm⁻¹, moving the atoms mostly along b, with 62% of its kinetic energy on Mn (41% on Mn2 and 21% on Mn1) and 31% on O (20% on O2 and 12% on O1).", "At 600 K its phonons are strongly damped. Heat then also shifts their frequencies, which is left out, and can change the value by a third or more.", "A separate calculation of its harmonic spectrum, by frozen waves, found no imaginary mode at its own wavevectors.", "The remaining notes are on the crystal's structure and ground state.", "The magnetic order is undecided, since the lowest states are too close to rank with confidence.", "The gap depends on the order: in r²SCAN+U and on the same k-points, another state, with a net moment of 5.0 μB per formula unit, has a gap that is 0.18 eV narrower."]}, "run_times": {"this_property": ["Drawing of randomly displaced supercells: 2 s on 4 vCPUs (AMD EPYC).", "r²SCAN+U single point, 68 runs (spin-polarised): from 15 s (66 atoms, 6 k-points) to 66 s (110 atoms, 2×2×2 k-mesh) on 16 vCPUs (AMD EPYC), summing to 35 min.", "PBEsol+U single point, 2 runs (22 atoms, spin-polarised): 13 s (36 k-points) and 71 s (180 k-points) on 4 vCPUs.", "PBEsol+U relaxation (22 atoms, 36 k-points, spin-polarised, 5 steps): 21 s on 4 vCPUs (AMD EPYC 9R45).", "PBEsol+U single point with band energies, 2 runs (22 atoms, 180 k-points, spin-polarised): 55 s (bands at 99 k-points) and 1.8 min (bands at 25 k-points) on 4 vCPUs.", "PBEsol+U DFPT permittivity and Born charges with their ground state (22 atoms, 72 k-points, 192-point k-mesh for the field's response in a reduced basis, spin-polarised): 4.3 min on 16 vCPUs (AMD EPYC).", "phono3py and FourPhonon, phonon Boltzmann transport with three-phonon scattering and randomly sampled four-phonon processes, after a fit of force constants to given forces (22 atoms, 315 three-phonon q-points): 3.2 min on 16 vCPUs (AMD EPYC).", "Together these used 12 vCPU-hours."]}}